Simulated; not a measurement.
{"formula": "AgCuMnCl6", "space_group": "C2/c", "property": "magnetic ground state among collinear orders", "method": {"name": "r²SCAN+U (U = 3 eV on Cu and 1.7 eV on Mn)", "program": "dft", "known_error": "On oxides and halides with a U in our tests, it told rightly whether a magnet has a net moment or is an antiferromagnet in 158 of 184, missed measured ordered moments by 0.3 μB on average, and gave an order to 10 of 11 that really have none. Its competing phases and elements may have used any of our builds. Put on one zero, their energies agreed within 0.13 meV per atom in nine of ten, but about one magnetic run in fifty ended in another state."}, "notes": ["The moments are spins alone, and a site's is that within a sphere whose radius is about 0.4 of its atom's shortest bond.", "A label such as Cl2 counts that element's sites, in the structure's order.", "The polarisation is averaged over about 0.1 eV.", "With a U, an order of the d orbitals can distort a crystal far more than it really does."], "caution": "Some of these results are doubtful; see the notes after them.", "values": {"magnetic_order": "ferromagnetic", "kind_of_order_is_decided_in_this_method": false, "net_moment_μB_per_formula_unit": 5.0, "magnetisation_T": 0.29, "site_moments_μB": {"Ag": -0.09, "Cu": 0.58, "Mn": 3.97, "Cl2": -0.05, "Cl3": 0.08, "Cl1": 0.04}, "spin_polarisation_at_fermi_level_percent": 100, "whole_band_gap_of_the_insulating_spin_eV": 0.85, "list_of_orders": [{"order": "parallel spins", "energy_meV_per_magnetic_atom": 0}, {"order": "spins opposed in none of the Cu–Mn pairs at 3.47 Å, none at 3.71 Å and all at 5.89 Å", "energy_meV_per_magnetic_atom": 5.8}, {"order": "spins opposed in none of the Cu–Mn pairs at 3.47 Å, all at 3.71 Å and all at 5.89 Å", "energy_meV_per_magnetic_atom": 5.8}, {"order": "spins opposed in all of the Cu–Mn pairs at 3.47 Å, half at 3.71 Å and none at 5.89 Å", "energy_meV_per_magnetic_atom": 7.0}, {"order": "Cu opposed to Mn (spins opposed in all of the Cu–Mn pairs at 3.47 Å, all at 3.71 Å and all at 5.89 Å)", "energy_meV_per_magnetic_atom": 8.2}]}, "structure": {"cell": {"a": 6.656, "b": 10.228, "c": 11.779, "beta": 91.37}, "sites": [["Ag", "4a", 0, 0, 0], ["Cu", "4e", 0, 0.3259, 0.25], ["Mn", "4e", 0, 0.665, 0.25], ["Cl", "8f", 0.124, 0.4927, 0.3662], ["Cl", "8f", 0.144, 0.1805, 0.8719], ["Cl", "8f", 0.1603, 0.1732, 0.3618]], "relaxed_in": "r²SCAN+U (U = 3 eV on Cu and 1.7 eV on Mn)", "starting_structure": "a calculated one from the Alexandria database"}, "ground_state": {"method": "r²SCAN+U", "program": "dft", "energy_above_hull_meV_per_atom": 29}, "notes_on_the_results": {"notes": ["By their coarse meshes of k-points, the list's energies can be several meV off.", "The crystal's relaxation began in space group P-31c with 18 atoms in the primitive cell, and didn't keep that symmetry.", "The magnetic order is undecided, since the lowest states are too close to rank with confidence. One of them has opposed spins and no net moment, and the values are for another.", "This is the lowest state found from 13 collinear starts. The list's distances and energies, per Cu or Mn atom, are from rougher runs with fewer k-points, on the structure relaxed from parallel spins. With the two compared states relaxed and with the full k-points, the best other state lies 3.6 meV per Cu or Mn atom higher. The list leaves out further states, from +7.2 up.", "The electrons with a U may settle in several states, and this is the lowest that a search found in this cell. The orbitals with a U have less symmetry than the starting structure, and the atoms were free to follow. A run that starts from free atoms' orbitals, with high parallel spins, ends instead in another metallic state. That lies 10 meV per atom above the lowest state that a search of the orbitals finds, with both on a starting guess that a learned potential had relaxed and DFT hadn't.", "It is a half-metal, with its gap in the minority spin.", "The crystal comes out as a metal with its U, which suits insulators: a U favours moments, and an order of charges or orbitals that would open a gap can be missed."]}}